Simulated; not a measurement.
{"formula": "Pt8Ga2Sb", "space_group": "C2/m", "property": "plasma frequency and Fermi velocity", "method": {"name": "r²SCAN", "program": "The DFT code and BoltzTraP2 26.3.1", "known_error": "In our tests on 28 metals, its plasma frequencies missed the measured ones by 13% in the median and were mostly too high, most of all in the magnets Fe and FeSn, at 1.7 and 2.6 times the measured."}, "notes": ["BoltzTraP2 interpolated the bands from 2577 irreducible k-points. The sums over the Fermi surface are at 300 K, without spin–orbit coupling. The plasma frequency is Drude's, unscreened. All electrons are taken to have one mean free path λ, which isn't calculated. Correlations that make electrons heavier are left out."], "structure": {"cell": {"a": 14.169, "b": 3.85, "c": 6.637, "beta": 104.04}, "sites": [["Pt", "4i", 0.0989, 0, 0.5021], ["Pt", "4i", 0.1752, 0, 0.9521], ["Pt", "4i", 0.3258, 0, 0.7203], ["Pt", "4i", 0.4747, 0, 0.2634], ["Ga", "4i", 0.2951, 0, 0.3154], ["Sb", "2a", 0, 0, 0]], "relaxed_in": "r²SCAN", "starting_structure": "a calculated one from the Alexandria database"}, "values": {"plasma_frequency_eV": 4.36, "rms_fermi_velocity_1e5_m_per_s": 5.03, "resistivity_times_mean_free_path_1e-16_ohm_m2": 14.6, "lowest_plasma_frequency_eV": 4.03, "highest_plasma_frequency_eV": 4.88, "resistivity_times_mean_free_path_along_best_axis_1e-16_ohm_m2": 12.3, "resistivity_times_mean_free_path_along_worst_axis_1e-16_ohm_m2": 16.3}, "ground_state": {"method": "r²SCAN", "program": "dft", "energy_above_hull_meV_per_atom": 85, "magnetic_order": "none"}, "notes_on_the_results": {"notes": ["The plasma frequency is 4.88 eV at 11° from c, 4.10 along b and 4.03 at 11° from the normal to the bc plane, with a root mean square of 4.36. On their own k-mesh, these sums have 0.46 states per eV and atom at the Fermi level.", "The resistivity times λ is 12.3 × 10⁻¹⁶ Ω m² at 6° from c, 16.0 along b and 16.3 at 6° from the normal to the bc plane, with a harmonic mean of 14.6."]}, "run_times": {"this_property": ["r²SCAN single point with band energies, 9 runs (11 atoms, 240 k-points): from 16 s to 46 s (both of those: bands at 320 k-points) on 16 vCPUs, summing to 4.5 min.", "BoltzTraP2, band interpolation and Boltzmann transport, 4 runs (11 atoms, 6 bands): from 6 s (121 irreducible k-points) to 32 s (2,577 irreducible k-points) on 4 vCPUs (Intel Xeon), summing to 53 s.", "Together these used 76 vCPU-minutes."]}}